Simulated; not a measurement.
{"formula": "C7H6O4S", "space_group": "P2_1/c", "property": "electric field gradients and quadrupole couplings", "method": {"name": "r²SCAN+rVV10", "program": "dft", "known_error": "In our tests on 74 crystals, 83 quadrupole couplings of various elements lay typically 10% from the measured ones, and within 25% four times in five, though small ones can be far off."}, "notes": ["The gradients are for atoms at rest. Vzz is the tensor's principal value of largest size. A coupling is the size of eQVzz/h, for the isotope's tabulated quadrupole moment Q (Stone, IAEA, INDC(NDS)-0833, 2021). A site's number counts its element's sites in the structure's order.", "Our tests had no ²H. Where water or a CH₃, NH₃ or NH₄ group turns, a measured coupling is an average, and can be far smaller.", "The remaining notes are on the crystal's structure and ground state.", "In a crystal of molecules, the gap in r²SCAN+rVV10 was typically 35 to 45% narrower than by G₀W₀ in our tests."], "caution": "Some of these results are doubtful; see the notes after them.", "structure": {"cell": {"a": 17.982, "b": 5.871, "c": 6.974, "beta": 97.35}, "sites": [["C", "4e", 0.0631, 0.178, 0.3111], ["C", "4e", 0.1389, 0.6116, 0.9661], ["C", "4e", 0.2119, 0.6663, 0.0743], ["C", "4e", 0.2395, 0.6172, 0.6129], ["C", "4e", 0.3128, 0.6187, 0.7106], ["C", "4e", 0.3393, 0.6629, 0.2462], ["C", "4e", 0.4104, 0.5906, 0.3532], ["H", "4e", 0.0159, 0.1491, 0.3914], ["H", "4e", 0.0558, 0.081, 0.1769], ["H", "4e", 0.0693, 0.1411, 0.7851], ["H", "4e", 0.2069, 0.0331, 0.0687], ["H", "4e", 0.3459, 0.0304, 0.2558], ["H", "4e", 0.5039, 0.6976, 0.4855], ["O", "4e", 0.0907, 0.7478, 0.417], ["O", "4e", 0.1323, 0.111, 0.4261], ["O", "4e", 0.4232, 0.1129, 0.8893], ["O", "4e", 0.4565, 0.7419, 0.9067], ["S", "4e", 0.2753, 0.0397, 0.6588]], "relaxed_in": "r²SCAN+rVV10", "starting_structure": "a measured one from the Crystallography Open Database"}, "values": {"sites": {"C1": {"Vzz_1e21_V_per_m2": 5.33, "asymmetry": 0.05}, "C2": {"Vzz_1e21_V_per_m2": -2.98, "asymmetry": 0.99}, "C3": {"Vzz_1e21_V_per_m2": -1.94, "asymmetry": 0.36}, "C4": {"Vzz_1e21_V_per_m2": 2.72, "asymmetry": 0.23}, "C5": {"Vzz_1e21_V_per_m2": 2.87, "asymmetry": 0.26}, "C6": {"Vzz_1e21_V_per_m2": -1.84, "asymmetry": 0.47}, "C7": {"Vzz_1e21_V_per_m2": 3.41, "asymmetry": 0.72}, "H1": {"Vzz_1e21_V_per_m2": 2.73, "asymmetry": 0.09, "isotope": "2H", "quadrupole_coupling_size_MHz": 0.189, "highest_NQR_line_MHz": 0.146}, "H2": {"Vzz_1e21_V_per_m2": 2.72, "asymmetry": 0.09, "isotope": "2H", "quadrupole_coupling_size_MHz": 0.188, "highest_NQR_line_MHz": 0.145}, "H3": {"Vzz_1e21_V_per_m2": 2.77, "asymmetry": 0.09, "isotope": "2H", "quadrupole_coupling_size_MHz": 0.191, "highest_NQR_line_MHz": 0.148}, "H4": {"Vzz_1e21_V_per_m2": 2.86, "asymmetry": 0.05, "isotope": "2H", "quadrupole_coupling_size_MHz": 0.198, "highest_NQR_line_MHz": 0.151}, "H5": {"Vzz_1e21_V_per_m2": 2.81, "asymmetry": 0.05, "isotope": "2H", "quadrupole_coupling_size_MHz": 0.194, "highest_NQR_line_MHz": 0.148}, "H6": {"Vzz_1e21_V_per_m2": 2.19, "asymmetry": 0.17, "isotope": "2H", "quadrupole_coupling_size_MHz": 0.151, "highest_NQR_line_MHz": 0.12}, "O1": {"Vzz_1e21_V_per_m2": -14.4, "asymmetry": 0.08, "Vzz_axis": "at 90° to its shortest bond (to C)", "isotope": "17O", "quadrupole_coupling_size_MHz": 8.92, "highest_NQR_line_MHz": 2.67}, "O2": {"Vzz_1e21_V_per_m2": 15.2, "asymmetry": 0.42, "Vzz_axis": "at 33° to its shortest bond (to C)", "isotope": "17O", "quadrupole_coupling_size_MHz": 9.39, "highest_NQR_line_MHz": 2.73}, "O3": {"Vzz_1e21_V_per_m2": -12.5, "asymmetry": 0.48, "Vzz_axis": "at 88° to its shortest bond (to C)", "isotope": "17O", "quadrupole_coupling_size_MHz": 7.75, "highest_NQR_line_MHz": 2.23}, "O4": {"Vzz_1e21_V_per_m2": 12.6, "asymmetry": 0.15, "Vzz_axis": "at 47° to the line to its nearest atom, an H", "isotope": "17O", "quadrupole_coupling_size_MHz": 7.77, "highest_NQR_line_MHz": 2.32}, "S": {"Vzz_1e21_V_per_m2": 16.0, "asymmetry": 0.44, "isotope": "33S", "quadrupole_coupling_size_MHz": 26.8, "highest_NQR_line_MHz": 13.8}}}, "ground_state": {"method": "r²SCAN+rVV10", "program": "dft", "energy_above_hull_meV_per_atom": 198, "magnetic_order": "none"}, "notes_on_the_results": {"notes": ["By Löwdin's projections, O1's p orbital along the axis of Vzz holds 1.81 electrons, and the two across it 1.48 each on average; O2's p orbital along the axis of Vzz holds 1.28 electrons, and the two across it 1.71 each on average; O4's p orbital along the axis of Vzz holds 1.36 electrons, and the two across it 1.73 each on average. These counts move charge from anions to cations, so they compare only between sites with like neighbours, and to about 0.03 electron. In our tests such counts followed large changes of a gradient, but not always those of about 10%.", "Where the asymmetry is near 1, Vzz's sign and axis say little.", "The remaining notes are on the crystal's structure and ground state.", "Its volume ends 8% smaller than in the measured structure from which it began. The calculation leaves out thermal and zero-point expansion."]}, "run_times": {"this_property": ["r²SCAN+rVV10 single point with electric field gradients (72 atoms, 60 k-points): 42 s on 16 vCPUs (Intel Xeon).", "r²SCAN+rVV10 single point (72 atoms, 60 k-points): 48 s on 16 vCPUs (Intel Xeon).", "Together these used 24 vCPU-minutes."]}}